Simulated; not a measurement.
{"material": "Nb₂Se on O-terminated diamond(111)", "family": "contacts to diamond", "design": {"semiconductor": "diamond", "face": "(111)", "contact": "Nb2Se", "termination": "O"}, "name": "Nb₂Se on O-terminated diamond(111)", "semiconductor": "diamond", "semiconductor_face": "(111)", "contact": "Nb2Se", "contact_structure": "relaxed from COD 2106860", "contact_space_group": "C2/m", "spin": "none, so any magnetic order is left out", "terminating_element": "O", "segregated_element": null, "method": "Periodic cells of alternating semiconductor and contact, each with two interfaces and its own orientation of the contact, which takes the strain. The learned potential PET-MAD chose each cell's endings and arrangement. Our DFT code then relaxed all but the semiconductor's middle in r²SCAN (PAW, 480 eV). A barrier joins r²SCAN's Fermi level to the bulk's HSE06 band edges through the electrostatic potential in that middle, with spin–orbit coupling in the valence edge. It and the interface energy are means of the cell's two interfaces. The interface energy is against the bulk semiconductor and the strained contact, whose strain energy is the learned potential's, at the chemical potentials given, which are in the middle of any range that is left free, and against the pure element for any added atoms. That with no reservoir has each cell at the potentials that favour it least, of those that the two crystals allow. A relaxation has settled once its forces are under 0.12 eV/Å and the next step promises under 0.03 eV, or once they are under 0.35 eV/Å and two steps have gained under 0.03 eV.", "check_against_measurements": {"summary": "This method failed its comparison with measurements on such contacts. Against published hole barriers of 38 contacts on bare or terminated diamond, it was 0.62 eV off (root mean square), and 0.31 eV too high on average. The difference between two contacts or terminations was 0.66 eV off, which ties with the 0.67 eV of predicting none. Compounds and interface energies are unchecked. That comparison came before terminated faces were made to keep their order, and a rerun of most of those cases was no better. The calculated gap is 5.30 eV, against a measured 5.47 (as quoted by Baumann and Nemanich, Journal of Applied Physics 83, 2072, 1998). So these values are this method's, and aren't known to be a real contact's.", "properties": {}}, "notes": ["the interface energy includes the added atoms' binding, against their own gas or crystal, so it can be negative", "every interface is clean and at 0 K; the search lets the outer 3 to 4 Å of each crystal mix, which for a reactive metal can take up most or all of the contact, as that may be only 11 Å thick", "the search is short and can miss the lowest arrangement, and the barriers have no image lowering or band bending", "the k-mesh is shifted to leave out the zone's centre, so states at a band's very edge aren't sampled; a negative barrier means that the Fermi level lies in the band, and its size is rough", "VASP supplied the band edges' small steps from the k-mesh to the true extrema, and the spin–orbit shift", "each face has one terminating atom for each of its outer atoms, and the search favoured arrangements that keep that layer on it under the contact"], "electron_barrier_eV": 3.03, "hole_barrier_eV": 2.26, "hse06_band_gap_eV": 5.3, "interface_energy_J_per_m2": -5.56, "interface_energy_with_no_reservoir_J_per_m2": -5.56, "values_are": "means over the cells", "cells_without_a_result": 0, "barrier_standard_error_eV": 0.37, "barrier_standard_error_is": "from the 0.52 eV by which such a contact's cells usually scatter", "chemical_potentials_against_the_elements_eV": {"C": 0.0, "Nb": -0.47, "Se": -0.93}, "cells": [{"contact_face": "(001)", "contact_strains_percent": [5.9, -3.4], "area_angstrom2": 49.4, "formula": "C180Nb32O18Se16", "electron_barrier_eV": 3.01, "hole_barrier_eV": 2.29, "interface_energy_J_per_m2": -5.62, "k_mesh": [4, 4, 1], "largest_force_eV_per_angstrom": 0.134, "relaxation_settled": true, "thickest_mixed_layer_angstrom": 0.0, "contact_atoms": 48, "contact_atoms_over_3.6_angstrom_from_the_semiconductors": 36, "structure_from_the_learned_potential": {"lattice_angstrom": [[-1.259, 6.541, 0.0], [-7.553, 0.0, 0.0], [2.77, -2.847, 41.177]], "species": ["Nb", "Nb", "Se", "Se", "Se", "Se", "Nb", "Nb", "Nb", "Nb", "Nb", "Nb", "O", "O", "O", "O", "O", "O", "O", "O", "O", "C", "C", "C", "C", "C", "C", "C", "C", "C", "C", "C", "C", "C", "C", "C", "C", "C", "C", "C", "C", "C", "C", "C", "C", "C", "C", "C", "C", "C", "C", "C", "C", "C", "C", "C", "C", "C", "C", "C", "C", "C", "C", "C", "C", "C", "C", "C", "C", "C", "C", "C", "C", "C", "C", "C", "C", "C", "C", "C", "C", "C", "C", "C", "C", "C", "C", "C", "C", "C", "C", "C", "C", "C", "C", "C", "C", "C", "C", "C", "C", "C", "C", "C", "C", "C", "C", "C", "C", "C", "C", "C", "C", "C", "C", "C", "C", "C", "C", "C", "C", "C", "C", "C", "C", "C", "C", "C", "C", "C", "C", "C", "C", "C", "C", "C", "C", "C", "C", "C", "C", "C", "C", "C", "C", "C", "C", "C", "C", "C", "C", "C", "C", "C", "C", "C", "C", "C", "C", "C", "C", "C", "C", "C", "C", "C", "C", "C", "C", "C", "C", "C", "C", "C", "C", "C", "C", "C", "C", "C", "C", "C", "C", "C", "C", "C", "C", "C", "C", "C", "C", "C", "C", "C", "C", "C", "C", "C", "C", "C", "C", "O", "O", "O", "O", "O", "O", "O", "O", "O", "Nb", "Nb", "Nb", "Nb", "Nb", "Nb", "Se", "Se", "Se", "Se", "Nb", "Nb", "Nb", "Nb", "Se", "Se", "Se", "Se", "Nb", "Nb", "Nb", "Nb", "Nb", "Nb", "Nb", "Nb", "Nb", "Nb", "Nb", "Nb", "Se", "Se", "Se", "Se", "Nb", "Nb"], "cartesian_positions_angstrom": [[-6.541, 0.98, -13.826], [-7.19, 3.839, -13.701], [-4.728, 2.932, -13.597], [-1.811, 5.394, -13.555], [-1.47, 1.962, -13.538], [-5.612, 6.143, -13.211], [-2.35, 0.077, -11.398], [-7.691, 5.728, -11.393], [-4.889, 1.542, -11.364], [-5.215, 4.245, -11.339], [-2.421, 4.075, -11.321], [-7.651, 1.817, -11.272], [-3.772, 5.06, -9.936], [-6.302, 0.762, -9.934], [-3.722, 0.685, -9.919], [-6.328, 5.122, -9.896], [-1.314, 5.069, -9.885], [-1.213, 0.731, -9.872], [-2.516, 2.851, -9.849], [-5.038, 2.902, -9.847], [-7.522, 3.004, -9.81], [-3.757, 0.718, -8.506], [-6.31, 5.092, -8.491], [-6.295, 0.736, -8.495], [-3.78, 5.08, -8.486], [-1.274, 5.079, -8.484], [-2.513, 2.898, -8.476], [-1.253, 0.728, -8.477], [-5.033, 2.908, -8.46], [-7.55, 2.92, -8.45], [-5.027, 1.448, -7.98], [-7.564, 5.818, -7.982], [-5.039, 5.811, -7.982], [-2.513, 1.451, -7.961], [-2.522, 5.81, -7.968], [-7.552, 1.458, -7.961], [-3.769, 3.63, -7.959], [-1.261, 3.634, -7.944], [-6.295, 3.638, -7.945], [-5.029, 1.452, -6.424], [-7.564, 5.811, -6.428], [-5.038, 5.812, -6.424], [-2.512, 1.45, -6.417], [-7.554, 1.451, -6.418], [-3.779, 3.638, -6.416], [-2.524, 5.81, -6.42], [-6.29, 3.64, -6.412], [-1.265, 3.636, -6.411], [-5.044, -0.004, -5.917], [-3.77, 2.181, -5.908], [-6.294, 2.179, -5.906], [-8.816, 6.539, -5.908], [-2.521, -0.004, -5.908], [-7.554, 4.359, -5.903], [-1.258, 2.182, -5.9], [-2.521, 4.359, -5.899], [-5.035, 4.363, -5.903], [-6.294, 2.181, -4.367], [-5.036, 0.0, -4.371], [-3.78, 2.178, -4.368], [-1.261, 6.537, -4.369], [-7.555, 4.361, -4.366], [-1.261, 2.18, -4.366], [-2.519, -0.003, -4.368], [-2.518, 4.36, -4.366], [-5.035, 4.363, -4.369], [-5.036, 2.908, -3.855], [-6.296, 5.088, -3.856], [-6.296, 0.728, -3.858], [-2.521, 2.905, -3.854], [-3.776, 5.085, -3.853], [-3.776, 0.725, -3.856], [-7.555, 2.906, -3.856], [-1.26, 5.085, -3.85], [-1.26, 0.727, -3.854], [-5.036, 2.907, -2.313], [-6.294, 5.088, -2.313], [-6.294, 0.727, -2.313], [-2.518, 2.907, -2.313], [-3.777, 5.088, -2.313], [-3.777, 0.727, -2.313], [-7.553, 2.907, -2.313], [-1.259, 5.088, -2.313], [-1.259, 0.727, -2.313], [-3.777, 3.634, -1.799], [-5.036, 5.814, -1.799], [-5.036, 1.454, -1.799], [-1.259, 3.634, -1.799], [-2.518, 5.814, -1.799], [-2.518, 1.454, -1.799], [-6.294, 3.634, -1.799], [-7.553, 5.814, -1.799], [-7.553, 1.454, -1.799], [-3.777, 3.634, -0.257], [-5.036, 5.814, -0.257], [-5.036, 1.454, -0.257], [-1.259, 3.634, -0.257], [-2.518, 5.814, -0.257], [-2.518, 1.454, -0.257], [-6.294, 3.634, -0.257], [-7.553, 5.814, -0.257], [-7.553, 1.454, -0.257], [-2.518, 4.361, 0.257], [-3.777, 6.541, 0.257], [-3.777, 2.18, 0.257], [-7.553, 4.361, 0.257], [-1.259, 6.541, 0.257], [-1.259, 2.18, 0.257], [-5.036, 4.361, 0.257], [-6.294, 6.541, 0.257], [-6.294, 2.18, 0.257], [-2.518, 4.361, 1.799], [-3.777, 6.541, 1.799], [-3.777, 2.18, 1.799], [-7.553, 4.361, 1.799], [-1.259, 6.541, 1.799], [-1.259, 2.18, 1.799], [-5.036, 4.361, 1.799], [-6.294, 6.541, 1.799], [-6.294, 2.18, 1.799], [-1.259, 5.088, 2.313], [-1.259, 0.727, 2.313], [-2.518, 2.907, 2.313], [-6.294, 5.088, 2.313], [-6.294, 0.727, 2.313], [-7.553, 2.907, 2.313], [-3.777, 5.088, 2.313], [-3.777, 0.727, 2.313], [-5.036, 2.907, 2.313], [-1.262, 5.09, 3.856], [-1.256, 0.727, 3.855], [-2.516, 2.907, 3.853], [-6.294, 5.088, 3.855], [-6.294, 0.73, 3.853], [-7.553, 2.905, 3.857], [-3.775, 5.087, 3.856], [-3.78, 0.729, 3.851], [-5.035, 2.906, 3.857], [-2.518, 1.452, 4.364], [-7.551, 1.451, 4.371], [-5.034, 5.817, 4.366], [-5.036, 1.452, 4.365], [-6.294, 3.633, 4.366], [-7.554, 5.817, 4.366], [-2.519, 5.816, 4.369], [-3.774, 3.632, 4.364], [-1.26, 3.635, 4.365], [-2.518, 1.451, 5.902], [-7.554, 1.454, 5.907], [-5.037, 5.809, 5.906], [-5.036, 1.454, 5.9], [-6.294, 3.632, 5.904], [-7.555, 5.816, 5.908], [-2.519, 5.812, 5.906], [-3.775, 3.628, 5.902], [-1.263, 3.63, 5.903], [-3.775, 2.175, 6.412], [-6.295, 2.177, 6.416], [-1.26, 2.176, 6.413], [-2.519, -0.002, 6.413], [-6.294, 6.542, 6.414], [-5.034, 4.355, 6.416], [-7.558, 4.358, 6.412], [-1.262, 6.542, 6.415], [-2.518, 4.36, 6.415], [-3.777, 2.182, 7.949], [-6.297, 2.176, 7.953], [-1.263, 2.175, 7.952], [-5.037, 4.363, 7.955], [-2.518, 0.002, 7.956], [-7.56, 4.365, 7.955], [-5.037, -0.0, 7.956], [-2.521, 4.363, 7.96], [-0.001, 0.002, 7.962], [-5.036, 2.904, 8.458], [-2.52, 2.904, 8.465], [-3.78, 5.091, 8.471], [-7.559, 2.903, 8.456], [-6.3, 5.089, 8.466], [-3.776, 0.729, 8.466], [-6.291, 0.725, 8.476], [-1.261, 0.727, 8.478], [-1.265, 5.094, 8.479], [-5.029, 2.913, 9.988], [-7.553, 2.905, 9.987], [-2.519, 2.914, 10.004], [-6.298, 5.085, 10.006], [-3.78, 5.087, 10.012], [-3.774, 0.73, 10.013], [-6.288, 0.725, 10.029], [-1.268, 5.09, 10.029], [-1.258, 0.732, 10.029], [-6.295, 3.622, 10.487], [-1.259, 3.633, 10.507], [-3.776, 3.64, 10.526], [-5.041, 5.814, 10.52], [-5.021, 1.466, 10.524], [-2.517, 1.463, 10.531], [-7.541, 1.452, 10.538], [-7.555, 5.805, 10.538], [-2.536, 5.824, 10.553], [-6.319, 3.549, 11.849], [-3.772, 3.696, 11.901], [-1.261, 3.639, 11.893], [-5.072, 5.804, 11.915], [-4.964, 1.474, 11.929], [-7.51, 1.418, 11.944], [-2.568, 5.856, 11.967], [-7.538, 5.776, 11.978], [-2.522, 1.487, 11.985], [-6.19, 4.725, 13.322], [-3.865, 2.47, 13.372], [-1.072, 2.301, 13.382], [-1.401, 4.999, 13.411], [-6.141, 0.806, 13.436], [-3.951, 6.468, 13.447], [-0.671, 0.404, 15.25], [-4.819, 4.574, 15.578], [-4.486, 1.144, 15.607], [-1.565, 3.61, 15.645], [-6.659, 2.705, 15.743], [-7.303, 5.553, 15.877], [-5.066, 1.089, 18.149], [-5.678, 4.378, 18.141], [-8.026, 5.575, 18.351], [-7.364, 2.318, 18.292], [-3.97, 6.434, 18.639], [-3.363, 3.152, 18.647], [-0.3, 0.498, 20.253], [-0.92, 3.752, 20.259], [-6.249, 5.951, 20.473], [-5.626, 2.68, 20.475], [-3.025, 1.542, 20.67], [-3.643, 4.815, 20.675], [-1.14, 5.424, 22.553], [-0.501, 2.155, 22.558], [-5.454, 1.02, 22.755], [-6.088, 4.29, 22.756], [-3.859, 6.486, 22.972], [-3.221, 3.199, 22.978], [-0.159, 0.545, 24.58], [-0.81, 3.804, 24.587], [-3.707, 1.379, 24.933], [-4.305, 4.663, 24.877], [-6.651, 5.862, 25.086], [-6.004, 2.607, 25.082]]}, "structure_relaxed_in_r2scan": {"lattice_angstrom": [[-1.259, 6.541, 0.0], [-7.553, 0.0, 0.0], [2.534, -2.854, 41.214]], "species": ["Nb", "Nb", "Se", "Se", "Se", "Se", "Nb", "Nb", "Nb", "Nb", "Nb", "Nb", "O", "O", "O", "O", "O", "O", "O", "O", "O", "C", "C", "C", "C", "C", "C", "C", "C", "C", "C", "C", "C", "C", "C", "C", "C", "C", "C", "C", "C", "C", "C", "C", "C", "C", "C", "C", "C", "C", "C", "C", "C", "C", "C", "C", "C", "C", "C", "C", "C", "C", "C", "C", "C", "C", "C", "C", "C", "C", "C", "C", "C", "C", "C", "C", "C", "C", "C", "C", "C", "C", "C", "C", "C", "C", "C", "C", "C", "C", "C", "C", "C", "C", "C", "C", "C", "C", "C", "C", "C", "C", "C", "C", "C", "C", "C", "C", "C", "C", "C", "C", "C", "C", "C", "C", "C", "C", "C", "C", "C", "C", "C", "C", "C", "C", "C", "C", "C", "C", "C", "C", "C", "C", "C", "C", "C", "C", "C", "C", "C", "C", "C", "C", "C", "C", "C", "C", "C", "C", "C", "C", "C", "C", "C", "C", "C", "C", "C", "C", "C", "C", "C", "C", "C", "C", "C", "C", "C", "C", "C", "C", "C", "C", "C", "C", "C", "C", "C", "C", "C", "C", "C", "C", "C", "C", "C", "C", "C", "C", "C", "C", "C", "C", "C", "C", "C", "C", "C", "C", "C", "O", "O", "O", "O", "O", "O", "O", "O", "O", "Nb", "Nb", "Nb", "Nb", "Nb", "Nb", "Se", "Se", "Se", "Se", "Nb", "Nb", "Nb", "Nb", "Se", "Se", "Se", "Se", "Nb", "Nb", "Nb", "Nb", "Nb", "Nb", "Nb", "Nb", "Nb", "Nb", "Nb", "Nb", "Se", "Se", "Se", "Se", "Nb", "Nb"], "cartesian_positions_angstrom": [[-6.486, 0.991, -13.887], [-7.099, 3.735, -13.737], [-4.607, 2.914, -13.596], [-1.665, 5.329, -13.585], [-1.414, 1.877, -13.567], [-5.583, 6.133, -13.138], [-2.278, 0.056, -11.408], [-7.712, 5.709, -11.371], [-4.914, 1.568, -11.352], [-5.208, 4.221, -11.336], [-2.414, 4.122, -11.332], [-7.663, 1.83, -11.266], [-3.771, 5.055, -9.944], [-6.315, 0.759, -9.951], [-3.727, 0.682, -9.935], [-6.328, 5.134, -9.889], [-1.307, 5.053, -9.863], [-1.202, 0.748, -9.855], [-2.51, 2.831, -9.857], [-5.042, 2.905, -9.831], [-7.53, 3.007, -9.792], [-3.761, 0.72, -8.526], [-6.302, 5.093, -8.497], [-6.3, 0.732, -8.499], [-3.776, 5.08, -8.502], [-1.269, 5.076, -8.475], [-2.516, 2.9, -8.491], [-1.256, 0.733, -8.472], [-5.037, 2.907, -8.458], [-7.55, 2.918, -8.443], [-5.032, 1.447, -7.989], [-7.557, 5.815, -7.983], [-5.034, 5.815, -7.993], [-2.519, 1.452, -7.969], [-2.522, 5.812, -7.971], [-7.55, 1.454, -7.957], [-3.774, 3.634, -7.966], [-1.262, 3.631, -7.94], [-6.293, 3.639, -7.94], [-5.032, 1.448, -6.434], [-7.558, 5.817, -6.429], [-5.034, 5.814, -6.435], [-2.519, 1.45, -6.426], [-7.548, 1.452, -6.419], [-3.776, 3.637, -6.424], [-2.525, 5.812, -6.424], [-6.291, 3.642, -6.413], [-1.263, 3.636, -6.412], [-5.036, -0.002, -5.918], [-3.776, 2.179, -5.914], [-6.29, 2.181, -5.91], [-8.816, 6.54, -5.91], [-2.521, -0.001, -5.909], [-7.554, 4.364, -5.903], [-1.258, 2.179, -5.907], [-2.521, 4.36, -5.903], [-5.033, 4.363, -5.907], [-6.294, 2.178, -4.368], [-5.033, -0.002, -4.371], [-3.779, 2.18, -4.37], [-1.258, 6.54, -4.368], [-7.554, 4.363, -4.364], [-1.262, 2.178, -4.367], [-2.519, -0.001, -4.366], [-2.519, 4.362, -4.366], [-5.034, 4.362, -4.367], [-5.037, 2.906, -3.854], [-6.293, 5.088, -3.854], [-6.292, 0.724, -3.855], [-2.52, 2.908, -3.855], [-3.777, 5.087, -3.852], [-3.777, 0.727, -3.856], [-7.555, 2.906, -3.856], [-1.26, 5.087, -3.852], [-1.259, 0.725, -3.854], [-5.036, 2.907, -2.313], [-6.294, 5.088, -2.313], [-6.294, 0.727, -2.313], [-2.518, 2.907, -2.313], [-3.777, 5.088, -2.313], [-3.777, 0.727, -2.313], [-7.553, 2.907, -2.313], [-1.259, 5.088, -2.313], [-1.259, 0.727, -2.313], [-3.777, 3.634, -1.799], [-5.036, 5.814, -1.799], [-5.036, 1.454, -1.799], [-1.259, 3.634, -1.799], [-2.518, 5.814, -1.799], [-2.518, 1.454, -1.799], [-6.294, 3.634, -1.799], [-7.553, 5.814, -1.799], [-7.553, 1.454, -1.799], [-3.777, 3.634, -0.257], [-5.036, 5.814, -0.257], [-5.036, 1.454, -0.257], [-1.259, 3.634, -0.257], [-2.518, 5.814, -0.257], [-2.518, 1.454, -0.257], [-6.294, 3.634, -0.257], [-7.553, 5.814, -0.257], [-7.553, 1.454, -0.257], [-2.518, 4.361, 0.257], [-3.777, 6.541, 0.257], [-3.777, 2.18, 0.257], [-7.553, 4.361, 0.257], [-1.259, 6.541, 0.257], [-1.259, 2.18, 0.257], [-5.036, 4.361, 0.257], [-6.294, 6.541, 0.257], [-6.294, 2.18, 0.257], [-2.518, 4.361, 1.799], [-3.777, 6.541, 1.799], [-3.777, 2.18, 1.799], [-7.553, 4.361, 1.799], [-1.259, 6.541, 1.799], [-1.259, 2.18, 1.799], [-5.036, 4.361, 1.799], [-6.294, 6.541, 1.799], [-6.294, 2.18, 1.799], [-1.259, 5.088, 2.313], [-1.259, 0.727, 2.313], [-2.518, 2.907, 2.313], [-6.294, 5.088, 2.313], [-6.294, 0.727, 2.313], [-7.553, 2.907, 2.313], [-3.777, 5.088, 2.313], [-3.777, 0.727, 2.313], [-5.036, 2.907, 2.313], [-1.26, 5.088, 3.854], [-1.259, 0.728, 3.855], [-2.518, 2.908, 3.854], [-6.297, 5.087, 3.856], [-6.294, 0.728, 3.854], [-7.555, 2.908, 3.855], [-3.778, 5.088, 3.854], [-3.778, 0.727, 3.854], [-5.036, 2.908, 3.855], [-2.518, 1.453, 4.368], [-7.553, 1.453, 4.368], [-5.037, 5.814, 4.368], [-5.036, 1.455, 4.367], [-6.295, 3.633, 4.37], [-7.556, 5.816, 4.368], [-2.519, 5.814, 4.366], [-3.777, 3.635, 4.367], [-1.26, 3.634, 4.368], [-2.517, 1.454, 5.908], [-7.552, 1.451, 5.909], [-5.035, 5.816, 5.91], [-5.034, 1.454, 5.907], [-6.295, 3.634, 5.913], [-7.553, 5.815, 5.911], [-2.517, 5.814, 5.909], [-3.774, 3.634, 5.909], [-1.257, 3.634, 5.91], [-3.774, 2.179, 6.418], [-6.294, 2.176, 6.422], [-1.258, 2.178, 6.419], [-2.516, 0.001, 6.422], [-6.294, 6.543, 6.423], [-5.033, 4.362, 6.42], [-7.555, 4.363, 6.428], [-1.259, 6.54, 6.427], [-2.515, 4.361, 6.424], [-3.771, 2.179, 7.955], [-6.291, 2.178, 7.962], [-1.259, 2.177, 7.959], [-5.033, 4.36, 7.961], [-2.515, 0.002, 7.965], [-7.555, 4.362, 7.969], [-5.033, 0.002, 7.965], [-2.517, 4.363, 7.969], [-0.0, 0.002, 7.974], [-5.027, 2.904, 8.468], [-2.517, 2.903, 8.474], [-3.774, 5.091, 8.479], [-7.556, 2.9, 8.466], [-6.295, 5.091, 8.472], [-3.77, 0.729, 8.477], [-6.29, 0.723, 8.485], [-1.261, 0.728, 8.488], [-1.261, 5.094, 8.489], [-5.03, 2.908, 9.995], [-7.553, 2.901, 9.993], [-2.521, 2.91, 10.018], [-6.295, 5.083, 10.009], [-3.777, 5.089, 10.021], [-3.772, 0.728, 10.024], [-6.288, 0.723, 10.04], [-1.264, 5.094, 10.044], [-1.259, 0.728, 10.047], [-6.295, 3.62, 10.494], [-1.257, 3.633, 10.51], [-3.778, 3.643, 10.544], [-5.04, 5.808, 10.524], [-5.024, 1.464, 10.528], [-2.519, 1.462, 10.553], [-7.542, 1.447, 10.55], [-7.546, 5.804, 10.55], [-2.535, 5.822, 10.578], [-6.316, 3.532, 11.843], [-3.784, 3.712, 11.909], [-1.253, 3.635, 11.882], [-5.09, 5.793, 11.907], [-4.985, 1.487, 11.915], [-7.517, 1.404, 11.941], [-2.566, 5.859, 11.987], [-7.53, 5.782, 12.003], [-2.522, 1.488, 11.995], [-6.179, 4.707, 13.317], [-3.88, 2.419, 13.384], [-1.082, 2.32, 13.389], [-1.379, 4.972, 13.404], [-6.132, 0.831, 13.424], [-4.015, 6.487, 13.462], [-0.699, 0.405, 15.192], [-4.856, 4.654, 15.61], [-4.603, 1.202, 15.633], [-1.658, 3.625, 15.654], [-6.723, 2.798, 15.787], [-7.34, 5.542, 15.931], [-5.147, 1.091, 18.238], [-5.807, 4.343, 18.157], [-8.125, 5.575, 18.379], [-7.485, 2.296, 18.3], [-4.049, 6.433, 18.691], [-3.442, 3.162, 18.682], [-0.369, 0.497, 20.311], [-0.989, 3.75, 20.294], [-6.366, 5.94, 20.512], [-5.743, 2.684, 20.498], [-3.11, 1.546, 20.702], [-3.732, 4.81, 20.712], [-1.249, 5.415, 22.55], [-0.611, 2.137, 22.56], [-5.531, 1.0, 22.765], [-6.167, 4.285, 22.751], [-3.994, 6.475, 22.968], [-3.351, 3.187, 22.952], [-0.283, 0.521, 24.58], [-0.935, 3.79, 24.569], [-3.793, 1.387, 24.966], [-4.41, 4.649, 24.885], [-6.729, 5.88, 25.105], [-6.129, 2.594, 25.027]]}}, {"contact_face": "(001)", "contact_strains_percent": [5.9, -3.4], "area_angstrom2": 49.4, "formula": "C198Nb32O18Se16", "electron_barrier_eV": 3.06, "hole_barrier_eV": 2.24, "interface_energy_J_per_m2": -5.51, "k_mesh": [4, 4, 1], "largest_force_eV_per_angstrom": 0.346, "relaxation_settled": true, "thickest_mixed_layer_angstrom": 0.0, "contact_atoms": 48, "contact_atoms_over_3.6_angstrom_from_the_semiconductors": 36, "structure_from_the_learned_potential": {"lattice_angstrom": [[-1.259, 6.541, 0.0], [-7.553, 0.0, 0.0], [2.837, 0.677, 43.275]], "species": ["Nb", "Nb", "Se", "Se", "Se", "Se", "Nb", "Nb", "Nb", "Nb", "Nb", "Nb", "O", "O", "O", "O", "O", "O", "O", "O", "O", "C", "C", "C", "C", "C", "C", "C", "C", "C", "C", "C", "C", "C", "C", "C", "C", "C", "C", "C", "C", "C", "C", "C", "C", "C", "C", "C", "C", "C", "C", "C", "C", "C", "C", "C", "C", "C", "C", "C", "C", "C", "C", "C", "C", "C", "C", "C", "C", "C", "C", "C", "C", "C", "C", "C", "C", "C", "C", "C", "C", "C", "C", "C", "C", "C", "C", "C", "C", "C", "C", "C", "C", "C", "C", "C", "C", "C", "C", "C", "C", "C", "C", "C", "C", "C", "C", "C", "C", "C", "C", "C", "C", "C", "C", "C", "C", "C", "C", "C", "C", "C", "C", "C", "C", "C", "C", "C", "C", "C", "C", "C", "C", "C", "C", "C", "C", "C", "C", "C", "C", "C", "C", "C", "C", "C", "C", "C", "C", "C", "C", "C", "C", "C", "C", "C", "C", "C", "C", "C", "C", "C", "C", "C", "C", "C", "C", "C", "C", "C", "C", "C", "C", "C", "C", "C", "C", "C", "C", "C", "C", "C", "C", "C", "C", "C", "C", "C", "C", "C", "C", "C", "C", "C", "C", "C", "C", "C", "C", "C", "C", "C", "C", "C", "C", "C", "C", "C", "C", "C", "C", "C", "C", "C", "C", "C", "C", "C", "C", "O", "O", "O", "O", "O", "O", "O", "O", "O", "Nb", "Nb", "Nb", "Nb", "Nb", "Nb", "Se", "Se", "Se", "Se", "Nb", "Nb", "Nb", "Nb", "Se", "Se", "Se", "Se", "Nb", "Nb", "Nb", "Nb", "Nb", "Nb", "Nb", "Nb", "Nb", "Nb", "Nb", "Nb", "Se", "Se", "Se", "Se", "Nb", "Nb"], "cartesian_positions_angstrom": [[-3.517, 6.301, -15.864], [-2.871, 3.443, -15.731], [-5.336, 4.348, -15.638], [-0.694, 1.888, -15.597], [-1.033, 5.32, -15.575], [-4.451, 1.136, -15.252], [-6.457, 0.654, -13.449], [-2.364, 1.544, -13.428], [-5.178, 5.733, -13.407], [-4.848, 3.031, -13.38], [-7.634, 3.197, -13.37], [-2.409, 5.455, -13.314], [-6.284, 2.21, -11.989], [-3.764, 6.504, -11.968], [-5.077, 0.051, -11.962], [-3.729, 2.157, -11.938], [-1.195, 2.209, -11.924], [-1.288, 6.532, -11.918], [-7.539, 4.416, -11.892], [-5.04, 4.372, -11.89], [-2.542, 4.263, -11.855], [-5.049, 0.008, -10.55], [-6.293, 2.185, -10.54], [-3.76, 2.177, -10.533], [-7.552, 4.37, -10.518], [-1.249, 2.19, -10.523], [-3.777, 6.534, -10.531], [-1.266, 6.54, -10.523], [-5.038, 4.364, -10.505], [-2.522, 4.35, -10.495], [-3.778, 0.724, -10.031], [-5.03, 2.905, -10.02], [-1.261, 0.728, -10.016], [-6.299, 0.728, -10.027], [-6.298, 5.096, -10.005], [-7.547, 2.911, -10.012], [-2.514, 2.906, -9.993], [-3.776, 5.088, -9.995], [-1.262, 5.088, -9.992], [-3.776, 0.722, -8.475], [-1.261, 0.721, -8.472], [-6.297, 5.092, -8.464], [-5.031, 2.904, -8.47], [-6.295, 0.727, -8.477], [-7.551, 2.908, -8.467], [-2.514, 2.899, -8.46], [-1.261, 5.086, -8.457], [-3.78, 5.089, -8.461], [-5.037, 1.451, -7.958], [-6.294, 3.631, -7.956], [-7.554, 1.452, -7.964], [-5.037, 5.812, -7.949], [-2.513, 1.448, -7.954], [-7.556, 5.816, -7.955], [-3.774, 3.632, -7.954], [-1.257, 3.63, -7.95], [-2.522, 5.815, -7.953], [-5.037, 1.448, -6.414], [-6.293, 3.632, -6.413], [-7.553, 1.45, -6.418], [-7.554, 5.814, -6.416], [-5.038, 5.815, -6.409], [-1.256, 3.633, -6.414], [-2.52, 1.446, -6.412], [-3.778, 3.63, -6.412], [-2.519, 5.813, -6.413], [-7.552, 4.36, -5.904], [-6.295, 2.178, -5.906], [-1.259, 2.178, -5.905], [0.002, -0.002, -5.902], [-2.516, 4.357, -5.904], [-5.036, 4.358, -5.901], [-5.039, -0.003, -5.9], [-3.779, 2.175, -5.905], [-2.52, -0.004, -5.894], [-7.556, 4.365, -4.365], [0.002, 0.003, -4.363], [-2.524, 4.36, -4.366], [-1.258, 2.181, -4.362], [-6.295, 2.183, -4.364], [-5.036, 4.362, -4.362], [-5.032, -0.002, -4.364], [-3.774, 2.177, -4.369], [-2.51, 0.0, -4.359], [-5.03, 2.905, -3.856], [-6.296, 5.088, -3.854], [-6.289, 0.727, -3.856], [-2.521, 2.907, -3.855], [-3.778, 5.089, -3.851], [-3.773, 0.725, -3.858], [-7.553, 2.912, -3.854], [-1.265, 5.088, -3.857], [-1.255, 0.728, -3.851], [-5.036, 2.907, -2.313], [-6.294, 5.088, -2.313], [-6.294, 0.727, -2.313], [-2.518, 2.907, -2.313], [-3.777, 5.088, -2.313], [-3.777, 0.727, -2.313], [-7.553, 2.907, -2.313], [-1.259, 5.088, -2.313], [-1.259, 0.727, -2.313], [-3.777, 3.634, -1.799], [-5.036, 5.814, -1.799], [-5.036, 1.454, -1.799], [-1.259, 3.634, -1.799], [-2.518, 5.814, -1.799], [-2.518, 1.454, -1.799], [-6.294, 3.634, -1.799], [-7.553, 5.814, -1.799], [-7.553, 1.454, -1.799], [-3.777, 3.634, -0.257], [-5.036, 5.814, -0.257], [-5.036, 1.454, -0.257], [-1.259, 3.634, -0.257], [-2.518, 5.814, -0.257], [-2.518, 1.454, -0.257], [-6.294, 3.634, -0.257], [-7.553, 5.814, -0.257], [-7.553, 1.454, -0.257], [-2.518, 4.361, 0.257], [-3.777, 6.541, 0.257], [-3.777, 2.18, 0.257], [-7.553, 4.361, 0.257], [-1.259, 6.541, 0.257], [-1.259, 2.18, 0.257], [-5.036, 4.361, 0.257], [-6.294, 6.541, 0.257], [-6.294, 2.18, 0.257], [-2.518, 4.361, 1.799], [-3.777, 6.541, 1.799], [-3.777, 2.18, 1.799], [-7.553, 4.361, 1.799], [-1.259, 6.541, 1.799], [-1.259, 2.18, 1.799], [-5.036, 4.361, 1.799], [-6.294, 6.541, 1.799], [-6.294, 2.18, 1.799], [-1.259, 5.088, 2.313], [-1.259, 0.727, 2.313], [-2.518, 2.907, 2.313], [-6.294, 5.088, 2.313], [-6.294, 0.727, 2.313], [-7.553, 2.907, 2.313], [-3.777, 5.088, 2.313], [-3.777, 0.727, 2.313], [-5.036, 2.907, 2.313], [-1.252, 5.085, 3.852], [-1.257, 0.725, 3.855], [-2.517, 2.905, 3.853], [-6.286, 5.082, 3.855], [-6.29, 0.727, 3.855], [-7.551, 2.901, 3.855], [-3.766, 5.085, 3.855], [-3.772, 0.721, 3.855], [-5.032, 2.904, 3.852], [-5.028, 5.809, 4.368], [-2.508, 5.813, 4.368], [-2.516, 1.452, 4.367], [-7.551, 1.448, 4.369], [-7.546, 5.811, 4.364], [-1.257, 3.632, 4.368], [-5.03, 1.452, 4.363], [-3.775, 3.632, 4.369], [-6.292, 3.629, 4.37], [-5.034, 5.813, 5.906], [-2.515, 5.816, 5.907], [-2.515, 1.454, 5.904], [-5.032, 1.455, 5.901], [-1.259, 3.635, 5.908], [-7.55, 1.453, 5.907], [-3.778, 3.633, 5.906], [-7.55, 5.814, 5.905], [-6.292, 3.634, 5.91], [-6.292, 6.543, 6.418], [-2.516, 0.001, 6.417], [-3.773, 2.18, 6.417], [-1.257, 2.18, 6.416], [-7.554, 4.362, 6.42], [-1.255, 6.54, 6.422], [-2.52, 4.361, 6.421], [-5.034, 4.363, 6.422], [-6.291, 2.177, 6.42], [-2.518, 0.006, 7.958], [-3.773, 2.184, 7.954], [-6.296, 6.544, 7.96], [-1.258, 2.182, 7.957], [-7.557, 4.364, 7.962], [-5.034, 4.364, 7.958], [-2.514, 4.363, 7.966], [-6.294, 2.178, 7.961], [-8.81, 6.544, 7.968], [-5.033, 2.909, 8.464], [-7.556, 2.907, 8.47], [-3.774, 5.095, 8.47], [-3.774, 0.732, 8.472], [-2.514, 2.908, 8.474], [-6.298, 5.09, 8.47], [-6.295, 0.725, 8.485], [-1.258, 0.73, 8.478], [-1.26, 5.092, 8.486], [-5.029, 2.912, 9.992], [-7.553, 2.9, 10.009], [-3.776, 5.09, 10.008], [-6.296, 5.083, 10.01], [-3.772, 0.73, 10.013], [-2.516, 2.913, 10.017], [-6.288, 0.722, 10.034], [-1.257, 0.727, 10.031], [-1.262, 5.089, 10.043], [-5.026, 1.463, 10.514], [-5.042, 5.811, 10.518], [-6.295, 3.621, 10.509], [-3.774, 3.647, 10.533], [-2.512, 1.466, 10.531], [-1.256, 3.632, 10.541], [-7.545, 1.45, 10.542], [-7.55, 5.802, 10.548], [-2.528, 5.819, 10.555], [-6.31, 3.557, 11.876], [-3.753, 3.713, 11.903], [-4.994, 1.472, 11.907], [-5.088, 5.802, 11.914], [-7.52, 1.412, 11.952], [-1.257, 3.626, 11.957], [-2.544, 5.838, 11.967], [-2.504, 1.499, 11.971], [-7.541, 5.755, 11.99], [-3.884, 2.432, 13.34], [-6.164, 4.713, 13.374], [-3.97, 6.505, 13.392], [-6.132, 0.769, 13.407], [-1.418, 5.023, 13.443], [-1.043, 2.236, 13.448], [-3.878, 4.534, 15.093], [-7.657, 3.894, 15.606], [-2.935, 1.428, 15.623], [-7.229, 0.527, 15.775], [-5.433, 2.449, 15.852], [-6.069, 6.113, 15.919], [-6.952, 4.035, 18.195], [-6.31, 0.746, 18.226], [-5.233, 6.064, 18.377], [-4.634, 2.802, 18.342], [-1.747, 5.22, 18.711], [-1.101, 1.964, 18.724], [-4.155, 4.614, 20.308], [-3.534, 1.352, 20.31], [-7.013, 5.699, 20.536], [-6.383, 2.444, 20.54], [-1.434, 3.572, 20.741], [-0.805, 0.301, 20.746], [-4.573, 6.236, 22.61], [-3.955, 2.962, 22.614], [-6.556, 4.098, 22.814], [-5.92, 0.828, 22.819], [-1.853, 5.172, 23.039], [-1.232, 1.918, 23.044], [-4.297, 4.571, 24.637], [-3.644, 1.313, 24.646], [-8.299, 3.735, 25.0], [-7.705, 0.45, 24.941], [-6.615, 5.796, 25.144], [-6.003, 2.507, 25.14]]}, "structure_relaxed_in_r2scan": {"lattice_angstrom": [[-1.259, 6.541, 0.0], [-7.553, 0.0, 0.0], [2.987, 0.719, 43.29]], "species": ["Nb", "Nb", "Se", "Se", "Se", "Se", "Nb", "Nb", "Nb", "Nb", "Nb", "Nb", "O", "O", "O", "O", "O", "O", "O", "O", "O", "C", "C", "C", "C", "C", "C", "C", "C", "C", "C", "C", "C", "C", "C", "C", "C", "C", "C", "C", "C", "C", "C", "C", "C", "C", "C", "C", "C", "C", "C", "C", "C", "C", "C", "C", "C", "C", "C", "C", "C", "C", "C", "C", "C", "C", "C", "C", "C", "C", "C", "C", "C", "C", "C", "C", "C", "C", "C", "C", "C", "C", "C", "C", "C", "C", "C", "C", "C", "C", "C", "C", "C", "C", "C", "C", "C", "C", "C", "C", "C", "C", "C", "C", "C", "C", "C", "C", "C", "C", "C", "C", "C", "C", "C", "C", "C", "C", "C", "C", "C", "C", "C", "C", "C", "C", "C", "C", "C", "C", "C", "C", "C", "C", "C", "C", "C", "C", "C", "C", "C", "C", "C", "C", "C", "C", "C", "C", "C", "C", "C", "C", "C", "C", "C", "C", "C", "C", "C", "C", "C", "C", "C", "C", "C", "C", "C", "C", "C", "C", "C", "C", "C", "C", "C", "C", "C", "C", "C", "C", "C", "C", "C", "C", "C", "C", "C", "C", "C", "C", "C", "C", "C", "C", "C", "C", "C", "C", "C", "C", "C", "C", "C", "C", "C", "C", "C", "C", "C", "C", "C", "C", "C", "C", "C", "C", "C", "C", "C", "O", "O", "O", "O", "O", "O", "O", "O", "O", "Nb", "Nb", "Nb", "Nb", "Nb", "Nb", "Se", "Se", "Se", "Se", "Nb", "Nb", "Nb", "Nb", "Se", "Se", "Se", "Se", "Nb", "Nb", "Nb", "Nb", "Nb", "Nb", "Nb", "Nb", "Nb", "Nb", "Nb", "Nb", "Se", "Se", "Se", "Se", "Nb", "Nb"], "cartesian_positions_angstrom": [[-3.567, 6.277, -15.927], [-2.946, 3.516, -15.786], [-5.435, 4.351, -15.645], [-0.827, 1.925, -15.631], [-1.085, 5.372, -15.607], [-4.478, 1.13, -15.195], [-6.518, 0.67, -13.465], [-2.352, 1.554, -13.418], [-5.156, 5.698, -13.4], [-4.858, 3.04, -13.392], [-7.648, 3.154, -13.397], [-2.399, 5.444, -13.31], [-6.299, 2.219, -12.008], [-3.755, 6.507, -11.989], [-5.088, 0.045, -11.984], [-3.736, 2.138, -11.941], [-1.195, 2.206, -11.916], [-1.303, 6.514, -11.912], [-7.565, 4.441, -11.92], [-5.037, 4.362, -11.882], [-2.544, 4.261, -11.838], [-5.047, 0.007, -10.577], [-6.295, 2.188, -10.56], [-3.76, 2.173, -10.548], [-7.555, 4.369, -10.553], [-1.246, 2.188, -10.528], [-3.772, 6.532, -10.546], [-1.266, 6.534, -10.53], [-5.034, 4.366, -10.51], [-2.516, 4.351, -10.49], [-3.776, 0.72, -10.046], [-5.03, 2.905, -10.037], [-1.262, 0.727, -10.023], [-6.297, 0.729, -10.047], [-6.298, 5.092, -10.024], [-7.547, 2.912, -10.03], [-2.51, 2.901, -9.997], [-3.774, 5.09, -10.0], [-1.254, 5.088, -9.996], [-3.774, 0.725, -8.49], [-1.262, 0.73, -8.478], [-6.292, 5.096, -8.48], [-5.032, 2.905, -8.487], [-6.295, 0.733, -8.491], [-7.547, 2.912, -8.484], [-2.514, 2.902, -8.468], [-1.255, 5.092, -8.467], [-3.777, 5.094, -8.466], [-5.034, 1.453, -7.973], [-6.29, 3.636, -7.97], [-7.552, 1.458, -7.968], [-5.036, 5.821, -7.962], [-2.52, 1.454, -7.961], [-7.55, 5.821, -7.964], [-3.774, 3.632, -7.964], [-1.255, 3.635, -7.959], [-2.516, 5.82, -7.957], [-5.035, 1.456, -6.426], [-6.291, 3.637, -6.426], [-7.551, 1.457, -6.423], [-7.551, 5.818, -6.422], [-5.036, 5.816, -6.422], [-1.254, 3.636, -6.418], [-2.518, 1.456, -6.419], [-3.78, 3.636, -6.423], [-2.516, 5.816, -6.419], [-7.549, 4.363, -5.906], [-6.292, 2.184, -5.91], [-1.256, 2.182, -5.909], [0.003, 0.003, -5.907], [-2.518, 4.36, -5.907], [-5.036, 4.363, -5.906], [-5.034, 0.003, -5.908], [-3.779, 2.183, -5.91], [-2.517, 0.002, -5.905], [-7.55, 4.359, -4.366], [-0.001, 0.002, -4.367], [-2.515, 4.36, -4.365], [-1.258, 2.179, -4.37], [-6.293, 2.18, -4.368], [-5.032, 4.361, -4.366], [-5.035, -0.001, -4.366], [-3.777, 2.178, -4.368], [-2.519, 0.0, -4.366], [-5.035, 2.907, -3.855], [-6.291, 5.086, -3.854], [-6.295, 0.727, -3.855], [-2.517, 2.905, -3.854], [-3.774, 5.088, -3.853], [-3.776, 0.726, -3.853], [-7.552, 2.904, -3.855], [-1.255, 5.088, -3.855], [-1.261, 0.727, -3.853], [-5.036, 2.907, -2.313], [-6.294, 5.088, -2.313], [-6.294, 0.727, -2.313], [-2.518, 2.907, -2.313], [-3.777, 5.088, -2.313], [-3.777, 0.727, -2.313], [-7.553, 2.907, -2.313], [-1.259, 5.088, -2.313], [-1.259, 0.727, -2.313], [-3.777, 3.634, -1.799], [-5.036, 5.814, -1.799], [-5.036, 1.454, -1.799], [-1.259, 3.634, -1.799], [-2.518, 5.814, -1.799], [-2.518, 1.454, -1.799], [-6.294, 3.634, -1.799], [-7.553, 5.814, -1.799], [-7.553, 1.454, -1.799], [-3.777, 3.634, -0.257], [-5.036, 5.814, -0.257], [-5.036, 1.454, -0.257], [-1.259, 3.634, -0.257], [-2.518, 5.814, -0.257], [-2.518, 1.454, -0.257], [-6.294, 3.634, -0.257], [-7.553, 5.814, -0.257], [-7.553, 1.454, -0.257], [-2.518, 4.361, 0.257], [-3.777, 6.541, 0.257], [-3.777, 2.18, 0.257], [-7.553, 4.361, 0.257], [-1.259, 6.541, 0.257], [-1.259, 2.18, 0.257], [-5.036, 4.361, 0.257], [-6.294, 6.541, 0.257], [-6.294, 2.18, 0.257], [-2.518, 4.361, 1.799], [-3.777, 6.541, 1.799], [-3.777, 2.18, 1.799], [-7.553, 4.361, 1.799], [-1.259, 6.541, 1.799], [-1.259, 2.18, 1.799], [-5.036, 4.361, 1.799], [-6.294, 6.541, 1.799], [-6.294, 2.18, 1.799], [-1.259, 5.088, 2.313], [-1.259, 0.727, 2.313], [-2.518, 2.907, 2.313], [-6.294, 5.088, 2.313], [-6.294, 0.727, 2.313], [-7.553, 2.907, 2.313], [-3.777, 5.088, 2.313], [-3.777, 0.727, 2.313], [-5.036, 2.907, 2.313], [-1.26, 5.086, 3.855], [-1.258, 0.728, 3.854], [-2.515, 2.908, 3.856], [-6.297, 5.09, 3.854], [-6.296, 0.726, 3.855], [-7.55, 2.908, 3.854], [-3.78, 5.088, 3.856], [-3.774, 0.725, 3.856], [-5.039, 2.906, 3.856], [-5.038, 5.814, 4.368], [-2.518, 5.814, 4.364], [-2.516, 1.455, 4.368], [-7.552, 1.455, 4.368], [-7.556, 5.814, 4.37], [-1.255, 3.632, 4.369], [-5.034, 1.451, 4.368], [-3.777, 3.632, 4.366], [-6.294, 3.638, 4.367], [-5.031, 5.813, 5.908], [-2.512, 5.808, 5.907], [-2.514, 1.447, 5.908], [-5.033, 1.449, 5.91], [-1.258, 3.63, 5.911], [-7.55, 1.448, 5.909], [-3.772, 3.631, 5.91], [-7.554, 5.813, 5.912], [-6.293, 3.632, 5.908], [-6.292, 6.536, 6.422], [-2.511, -0.006, 6.421], [-3.77, 2.176, 6.417], [-1.256, 2.174, 6.424], [-7.552, 4.358, 6.426], [-1.258, 6.537, 6.429], [-2.512, 4.356, 6.428], [-5.033, 4.36, 6.418], [-6.294, 2.176, 6.422], [-2.509, -0.008, 7.961], [-3.767, 2.174, 7.955], [-6.286, 6.533, 7.964], [-1.254, 2.17, 7.966], [-7.555, 4.356, 7.97], [-5.031, 4.358, 7.958], [-2.51, 4.352, 7.971], [-6.292, 2.175, 7.964], [-8.807, 6.535, 7.977], [-5.026, 2.901, 8.466], [-7.555, 2.9, 8.481], [-3.767, 5.084, 8.478], [-3.762, 0.719, 8.474], [-2.508, 2.897, 8.482], [-6.295, 5.082, 8.479], [-6.285, 0.716, 8.483], [-1.255, 0.718, 8.49], [-1.258, 5.082, 8.498], [-5.028, 2.906, 9.986], [-7.551, 2.898, 10.021], [-3.774, 5.085, 10.014], [-6.294, 5.075, 10.018], [-3.762, 0.719, 10.017], [-2.509, 2.904, 10.026], [-6.284, 0.712, 10.036], [-1.25, 0.72, 10.044], [-1.259, 5.08, 10.061], [-5.017, 1.46, 10.504], [-5.04, 5.8, 10.527], [-6.286, 3.614, 10.519], [-3.774, 3.637, 10.524], [-2.505, 1.457, 10.548], [-1.253, 3.624, 10.568], [-7.536, 1.444, 10.551], [-7.545, 5.792, 10.56], [-2.526, 5.811, 10.575], [-6.299, 3.525, 11.872], [-3.786, 3.727, 11.877], [-4.972, 1.49, 11.879], [-5.098, 5.798, 11.913], [-7.497, 1.4, 11.947], [-1.252, 3.618, 11.968], [-2.562, 5.837, 11.975], [-2.49, 1.51, 11.981], [-7.536, 5.743, 12.013], [-3.86, 2.463, 13.337], [-6.177, 4.708, 13.381], [-4.011, 6.542, 13.418], [-6.066, 0.801, 13.385], [-1.4, 5.032, 13.461], [-1.002, 2.18, 13.476], [-3.92, 4.539, 15.074], [-7.707, 3.917, 15.585], [-3.035, 1.408, 15.661], [-7.341, 0.556, 15.727], [-5.503, 2.454, 15.842], [-6.184, 6.115, 15.942], [-6.974, 4.072, 18.195], [-6.326, 0.793, 18.192], [-5.263, 6.101, 18.368], [-4.66, 2.844, 18.325], [-1.783, 5.239, 18.732], [-1.132, 1.986, 18.734], [-4.211, 4.648, 20.322], [-3.588, 1.387, 20.316], [-7.001, 5.721, 20.538], [-6.372, 2.458, 20.53], [-1.461, 3.595, 20.752], [-0.822, 0.33, 20.751], [-4.561, 6.254, 22.569], [-3.944, 2.984, 22.578], [-6.579, 4.133, 22.784], [-5.939, 0.847, 22.783], [-1.815, 5.193, 23.006], [-1.203, 1.938, 22.991], [-4.257, 4.604, 24.603], [-3.602, 1.339, 24.595], [-8.294, 3.743, 24.997], [-7.682, 0.477, 24.921], [-6.616, 5.793, 25.134], [-5.966, 2.535, 25.068]]}}], "run_times": ["structure search with the learned potential PET-MAD, 2 runs (246 to 264 atoms): 1,615 to 1,663 s each on 16 vCPUs (AMD EPYC).", "r²SCAN relaxation in our DFT code, 2 runs (246 to 264 atoms): 328 to 477 s each on 16 vCPUs (AMD EPYC).", "r²SCAN single point in our DFT code, 2 runs (246 to 264 atoms): 908 to 1,044 s each on 16 vCPUs (AMD EPYC)."]}